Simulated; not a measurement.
{"material": "Hf0.5Zr0.5O2 with C on 1.56% of the anion sites and compensating vacancies on 1.56% of the O sites, stress-free", "series": ["Fluorite oxides with 1 C on anion sites and 1 anion vacancy, in a cell of 32 formula units, stress-free: the host changes", "Hf0.5Zr0.5O2 with n C on anion sites and n anion vacancies, in a cell of 32 formula units, stress-free: the number n changes"], "method": "Plane-wave PAW DFT in our DFT code, with static nuclei, in a neutral periodic cell of 32 formula units, Hf16Zr16CO62. Structures were searched with the learned potential PET-MAD, which also proposed the steps, and relaxed on r²SCAN+rVV10's forces at the k-point (¼, ¼, ¼). Values in r²SCAN, PBEsol and LDA are each relaxed again in that functional, on its own lattice, and HSE06's are single points on the r²SCAN+rVV10 structures. Energies, gaps and charges are taken on four k-points that include Γ, after a search for lower electronic states, which also tries spin in the main method, and in the others if the gap is narrow. A gap is between the last filled and the first empty level there, a defect's included. The smooth cutoff is centred at 570 eV, or 510 eV in HSE06. The cell's edges are free and its angles held, but for the monoclinic phase's own. The polar phase's long axis is a, its polar and spacer layers alternate along b, and its polar axis is c. Space groups are those of the pure oxides. Each phase was tested for a plateau by relaxing its atoms further, towards 0.001 eV/Å, and then its cell if they moved, and any fall of over 0.5 meV per formula unit was kept. The cations are in one fixed quasi-random arrangement. Coordinations are Hoppe's effective ones, with their weighted bond lengths. PET-MAD tried each compensating vacancy or guest anion on each site in turn, separately in each stress-free phase. The search for the tetragonal phase leans against forms in which Hf and Zr lose their eighth bond, and of two searches for a sevenfold phase, one that keeps it whole is preferred to one that half collapses. Two cells' levels are lined up by the mean electrostatic potential at their O atoms. There is no vibrational, surface or interface energy.", "known_errors": ["The checks against measurements give mean differences, for r²SCAN+rVV10 unless another method is named. Our marks were set beforehand. A value's is in brackets, and changes between compositions or stresses have to be within 50% of their size, with 80% going the right way.", "The polar phase's lattice constants, against measured ones of HfO2 with Ce, Y or Zr and of ZrO2: 0.6% off on 16 values (mark 1%). This met our marks.", "The HSE06 gap, against a film of Hf0.5Zr0.5O2: 6% too high on 1 value (mark 10%). This met our marks.", "The tetragonal phase's energy over the monoclinic's at 0 K, against the heats of that change in hot HfO2 and ZrO2: 28% too high on 2 values (mark 30%); the change is 98% off. This missed our marks.", "Whether the dopants with which one lab found a high remanent polarisation (Y, La, Sr, Ba, Nd, Sm and Er) favour polar over monoclinic HfO2, at 6.25%, more than those with a low one (Al, Ga, In, Mg, Co and Ni): 42 of 42 pairs go the right way. This met our marks. The order within either group wasn't tested.", "Which way HfO2's phases move with more Y, Sr, Ba, Mg or Ce, against experiment: 5 of 6 go the right way. This met our marks. The wrong one is Mg's.", "Other dopants weren't checked, nor the effects of vacancies or strain.", "VASP's r²SCAN+rVV10 differs by 6% on 23 energies (of 36 meV per formula unit on average).", "In undoped crystals, on 33 energies (of 47 meV per formula unit on average), the differences from the RPA are 6% for r²SCAN+rVV10, 33% for r²SCAN, 13% for PBEsol, 35% for LDA and 50% for HSE06.", "A doped cell's stress-free phases are searched twice, the second time harder. So a lower form may remain.", "Another quasi-random arrangement of the dopants changed 84 energies between phases by 24% on average, and 28 meV per formula unit at most."], "energy_over_the_polar_phase_meV_per_formula_unit": {"monoclinic (P2₁/c)": {"r²SCAN+rVV10": -49.1, "r²SCAN": -66.2, "PBEsol": -66.5, "LDA": -53.9, "HSE06": -77.1, "methods_agree_on_the_sign": "yes"}, "antipolar orthorhombic (Pbca)": {"r²SCAN+rVV10": -11.7, "r²SCAN": -9.3, "PBEsol": -11.4, "LDA": -12.1, "HSE06": -6.6, "methods_agree_on_the_sign": "yes"}, "tetragonal (P4₂/nmc)": {"r²SCAN+rVV10": 26.0, "r²SCAN": 28.9, "PBEsol": 23.6, "LDA": 12.2, "HSE06": 27.9, "methods_agree_on_the_sign": "yes"}}, "lowest_of_these": {"r²SCAN+rVV10": "monoclinic", "r²SCAN": "monoclinic", "PBEsol": "monoclinic", "LDA": "monoclinic", "HSE06": "monoclinic"}, "changes": {"from": "Hf0.5Zr0.5O2, stress-free", "the monoclinic (P2₁/c) phase's energy over the polar phase's, in meV per formula unit": {"r²SCAN+rVV10": -10.2, "r²SCAN": -10.5, "PBEsol": -10.1, "LDA": -9.7, "HSE06": -11.5, "methods_agree_on_the_sign": "yes"}, "the antipolar orthorhombic (Pbca) phase's energy over the polar phase's, in meV per formula unit": {"r²SCAN+rVV10": 5.1, "r²SCAN": 3.7, "PBEsol": 2.6, "LDA": 3.8, "HSE06": 3.9, "methods_agree_on_the_sign": "yes"}, "the tetragonal (P4₂/nmc) phase's energy over the polar phase's, in meV per formula unit": {"r²SCAN+rVV10": -27.9, "r²SCAN": -27.5, "PBEsol": -26.9, "LDA": -27.0, "HSE06": -26.3, "methods_agree_on_the_sign": "yes"}, "the polar phase's gap, in eV": {"r²SCAN+rVV10": -1.69, "r²SCAN": -1.64, "PBEsol": -1.48, "LDA": -1.54, "HSE06": -2.02, "methods_agree_on_the_sign": "yes"}, "the polar phase's last filled and first empty levels, in eV": {"HSE06": [1.56, -0.46]}}, "phases": {"polar orthorhombic (Pca2₁)": {"search": "PET-MAD relaxed 171 starts, of which 171 kept this phase, and r²SCAN+rVV10 refined 18.", "r²SCAN+rVV10": {"a_b_c_A": [5.229, 5.059, 5.085], "volume_per_cation_site_A3": 33.63, "by_element": {"Hf": {"coordination": 6.6, "bond_A": 2.13, "bader_charge_e": 2.72}, "Zr": {"coordination": 6.7, "bond_A": 2.15, "bader_charge_e": 2.66}, "O": {"coordination": 3.4, "bond_A": 2.138, "bader_charge_e": -1.36}, "C": {"coordination": 3.9, "bond_A": 2.192, "bader_charge_e": -1.98}}, "mean_anion_shifts_from_fluorite_A": {"tetragonal_along_a": 0.329, "polar_along_c": 0.252, "antipolar_along_c": 0.245}, "rms_shift_from_the_pure_phase_A": 0.13}, "r²SCAN": {"a_b_c_A": [5.246, 5.069, 5.099]}, "PBEsol": {"a_b_c_A": [5.221, 5.053, 5.078]}, "LDA": {"a_b_c_A": [5.174, 5.016, 5.037]}, "gap_eV": {"r²SCAN+rVV10": 2.89, "r²SCAN": 2.94, "PBEsol": 2.55, "LDA": 2.51, "HSE06": 3.7}, "lowest_sites_found": [{"what": "C", "bonded_sites": ["Hf", "Zr", "Zr"], "nearest_vacancy_A": 2.7}, {"what": "anion vacancy", "bonded_sites": ["Hf", "Zr", "Zr"]}]}, "monoclinic (P2₁/c)": {"search": "PET-MAD relaxed 171 starts, of which 171 kept this phase, and r²SCAN+rVV10 refined 9.", "r²SCAN+rVV10": {"a_b_c_A": [5.3, 5.124, 5.201], "angles_deg": [90.0, 90.0, 99.4], "volume_per_cation_site_A3": 34.83, "by_element": {"Hf": {"coordination": 6.6, "bond_A": 2.127, "bader_charge_e": 2.7}, "Zr": {"coordination": 6.6, "bond_A": 2.142, "bader_charge_e": 2.66}, "O": {"coordination": 3.4, "bond_A": 2.135, "bader_charge_e": -1.35}, "C": {"coordination": 3.9, "bond_A": 2.147, "bader_charge_e": -1.96}}}, "r²SCAN": {"a_b_c_A": [5.326, 5.143, 5.202], "angles_deg": [90.0, 90.0, 99.6]}, "PBEsol": {"a_b_c_A": [5.299, 5.123, 5.191], "angles_deg": [90.0, 90.0, 99.7]}, "LDA": {"a_b_c_A": [5.249, 5.08, 5.156], "angles_deg": [90.0, 90.0, 99.7]}, "gap_eV": {"r²SCAN+rVV10": 2.88, "r²SCAN": 2.9, "PBEsol": 2.54, "LDA": 2.5, "HSE06": 3.69}, "last_filled_and_first_empty_levels'_shifts_from_the_polar_phase_eV": {"HSE06": [-0.03, -0.04]}, "lowest_sites_found": [{"what": "C", "bonded_sites": ["Hf", "Hf", "Zr", "Zr"], "nearest_vacancy_A": 2.5}, {"what": "anion vacancy", "bonded_sites": ["Hf", "Hf", "Zr"]}]}, "antipolar orthorhombic (Pbca)": {"search": "PET-MAD relaxed 171 starts, of which 171 kept this phase, and r²SCAN+rVV10 refined 18.", "r²SCAN+rVV10": {"a_b_c_A": [5.242, 5.019, 5.088], "volume_per_cation_site_A3": 33.47, "by_element": {"Hf": {"coordination": 6.7, "bond_A": 2.134, "bader_charge_e": 2.71}, "Zr": {"coordination": 6.7, "bond_A": 2.15, "bader_charge_e": 2.67}, "O": {"coordination": 3.4, "bond_A": 2.14, "bader_charge_e": -1.36}, "C": {"coordination": 3.9, "bond_A": 2.143, "bader_charge_e": -1.92}}}, "r²SCAN": {"a_b_c_A": [5.251, 5.033, 5.102]}, "PBEsol": {"a_b_c_A": [5.234, 5.014, 5.08]}, "LDA": {"a_b_c_A": [5.194, 4.975, 5.038]}, "gap_eV": {"r²SCAN+rVV10": 2.62, "r²SCAN": 2.68, "PBEsol": 2.3, "LDA": 2.24, "HSE06": 3.4}, "last_filled_and_first_empty_levels'_shifts_from_the_polar_phase_eV": {"HSE06": [0.17, -0.13]}, "lowest_sites_found": [{"what": "C", "bonded_sites": ["Hf", "Hf", "Zr", "Zr"], "nearest_vacancy_A": 2.5}, {"what": "anion vacancy", "bonded_sites": ["Hf", "Hf", "Zr"]}]}, "tetragonal (P4₂/nmc)": {"search": "PET-MAD relaxed 171 starts, of which 171 kept this phase, and r²SCAN+rVV10 refined 15.", "r²SCAN+rVV10": {"a_b_c_A": [5.17, 5.08, 5.081], "volume_per_cation_site_A3": 33.35, "by_element": {"Hf": {"coordination": 6.5, "bond_A": 2.134, "bader_charge_e": 2.73}, "Zr": {"coordination": 6.7, "bond_A": 2.159, "bader_charge_e": 2.67}, "O": {"coordination": 3.3, "bond_A": 2.146, "bader_charge_e": -1.36}, "C": {"coordination": 4.0, "bond_A": 2.159, "bader_charge_e": -1.94}}, "rms_shift_from_the_pure_phase_A": 0.16, "share_of_Hf_and_Zr_with_eight_bonds_of_those_that_vacancies_allow": 0.86}, "r²SCAN": {"a_b_c_A": [5.193, 5.093, 5.093]}, "PBEsol": {"a_b_c_A": [5.156, 5.073, 5.073]}, "LDA": {"a_b_c_A": [5.09, 5.027, 5.027]}, "gap_eV": {"r²SCAN+rVV10": 3.2, "r²SCAN": 3.22, "PBEsol": 2.84, "LDA": 2.68, "HSE06": 4.04}, "last_filled_and_first_empty_levels'_shifts_from_the_polar_phase_eV": {"HSE06": [0.09, 0.43]}, "lowest_sites_found": [{"what": "C", "bonded_sites": ["Hf", "Zr", "Zr", "Zr"], "nearest_vacancy_A": 2.6}, {"what": "anion vacancy", "bonded_sites": ["Hf", "Zr", "Zr", "Zr"]}]}, "non-polar orthorhombic (Pbcn)": {"search": "PET-MAD relaxed 219 starts, of which 198 kept this phase, and r²SCAN+rVV10 refined 18.", "not_found": "In r²SCAN+rVV10 it relaxed to a structure nearer to the polar phase. It ended 0.08 Å rms from the pure polar phase, with 0 atoms over 0.7 Å from its sites, and 6% of the way to the antipolar phase. That end lies at +10.8 meV per formula unit from the polar phase."}}, "r²SCAN+rVV10_structure_of_the_polar_phase": {"cell_A": [[10.459, 0.0, 0.0], [0.0, 10.117, 0.0], [0.0, 0.0, 10.17]], "fractional_positions": {"Hf": "0.0210 0.0098 0.0002; 0.0167 0.0092 0.4989; 0.9889 0.2436 0.7503; 0.0136 0.5126 0.4966; 0.9837 0.7423 0.2491; 0.2636 0.2481 0.5017; 0.2789 0.7510 0.5026; 0.4830 0.2414 0.2516; 0.4867 0.2452 0.7546; 0.5178 0.5049 0.0027; 0.5149 0.5091 0.4971; 0.4823 0.7388 0.2392; 0.7498 0.0164 0.7580; 0.7669 0.2419 0.0036; 0.7615 0.2384 0.5028; 0.7649 0.7420 0.9987", "Zr": "0.9847 0.2412 0.2526; 0.0144 0.5085 0.9995; 0.9835 0.7443 0.7468; 0.2379 0.0012 0.2515; 0.2457 0.0075 0.7426; 0.2646 0.2423 0.0009; 0.2333 0.5099 0.2508; 0.2293 0.5094 0.7456; 0.2619 0.7411 0.9957; 0.5148 0.0058 0.9984; 0.4923 0.0027 0.5005; 0.4802 0.7253 0.7551; 0.7311 0.0077 0.2542; 0.7346 0.5075 0.2512; 0.7361 0.5067 0.7503; 0.7616 0.7440 0.4965", "O": "0.1369 0.1392 0.1272; 0.1140 0.1444 0.3775; 0.1360 0.1458 0.6249; 0.1168 0.1485 0.8775; 0.0657 0.4078 0.1790; 0.1790 0.4130 0.4313; 0.0615 0.4127 0.6769; 0.1824 0.4113 0.9299; 0.1326 0.6429 0.1236; 0.1107 0.6425 0.3705; 0.1337 0.6503 0.6203; 0.1121 0.6451 0.8721; 0.0680 0.9057 0.1732; 0.1748 0.9056 0.4248; 0.0732 0.9079 0.6738; 0.1827 0.9089 0.9200; 0.3869 0.1052 0.1274; 0.3602 0.1128 0.3774; 0.3886 0.1316 0.6219; 0.3697 0.1059 0.8750; 0.3151 0.3397 0.1807; 0.4285 0.3474 0.4253; 0.3142 0.3442 0.6842; 0.4341 0.3397 0.9309; 0.3827 0.6017 0.1225; 0.3675 0.6117 0.3748; 0.3790 0.5996 0.6240; 0.3654 0.6020 0.8732; 0.3150 0.8390 0.1655; 0.4170 0.8568 0.3878; 0.4340 0.8335 0.9338; 0.6352 0.1423 0.1269; 0.6131 0.1500 0.3782; 0.6335 0.1162 0.6301; 0.6218 0.1448 0.8770; 0.5664 0.4078 0.1795; 0.6818 0.4103 0.4327; 0.5676 0.4069 0.6750; 0.6828 0.4058 0.9298; 0.6348 0.6417 0.1246; 0.6120 0.6455 0.3736; 0.6301 0.6470 0.6270; 0.6202 0.6370 0.8802; 0.5713 0.9046 0.1697; 0.6673 0.9077 0.4346; 0.6742 0.9005 0.9075; 0.8860 0.1058 0.1267; 0.8625 0.1061 0.3799; 0.8897 0.1077 0.6281; 0.8716 0.1089 0.8792; 0.8161 0.3410 0.1783; 0.9272 0.3420 0.4313; 0.8120 0.3333 0.6832; 0.9317 0.3421 0.9274; 0.8833 0.6087 0.1247; 0.8644 0.6078 0.3748; 0.8816 0.6075 0.6246; 0.8651 0.6092 0.8752; 0.8149 0.8420 0.1763; 0.9258 0.8458 0.4242; 0.8084 0.8457 0.6749; 0.9276 0.8476 0.9244", "C": "0.3809 0.8733 0.6486"}}, "run_times": ["one phase's search with PET-MAD, and its r²SCAN+rVV10 relaxations in our DFT code, 10 runs (95 atoms): 769 to 4,260 s each on 8 vCPUs (AMD EPYC, AMD EPYC 9755, Intel Xeon, Intel Xeon 6975P-C).", "tighter r²SCAN+rVV10 relaxations of the phases in our DFT code, 4 runs (95 atoms): 57 to 108 s each on 8 vCPUs (AMD EPYC 9755).", "r²SCAN+rVV10 single points in our DFT code, with a search for lower electronic states and Bader charges (95 atoms): 1,999 s on 8 vCPUs (AMD EPYC 9755).", "the phases, bands and saddle relaxed again in r²SCAN, in our DFT code, with steps from PET-MAD (95 atoms): 2,940 s on 8 vCPUs (AMD EPYC 9755).", "tighter r²SCAN relaxations of the phases in our DFT code (95 atoms): 271 s on 8 vCPUs (AMD EPYC 9755).", "r²SCAN single points in our DFT code, with a search for lower electronic states (95 atoms): 932 s on 8 vCPUs (AMD EPYC 9755).", "the phases, bands and saddle relaxed again in PBEsol, in our DFT code, with steps from PET-MAD (95 atoms): 2,170 s on 8 vCPUs (AMD EPYC 9755).", "tighter PBEsol relaxations of the phases in our DFT code (95 atoms): 186 s on 8 vCPUs (AMD EPYC 9755).", "PBEsol single points in our DFT code, with a search for lower electronic states (95 atoms): 236 s on 8 vCPUs (AMD EPYC 9755).", "the phases, bands and saddle relaxed again in LDA, in our DFT code, with steps from PET-MAD (95 atoms): 2,241 s on 8 vCPUs (AMD EPYC 9755).", "tighter LDA relaxations of the phases in our DFT code (95 atoms): 208 s on 8 vCPUs (AMD EPYC 9755).", "LDA single points in our DFT code, with a search for lower electronic states (95 atoms): 170 s on 8 vCPUs (AMD EPYC 9755).", "HSE06 single points in our DFT code, with a search for lower electronic states (95 atoms): 66 s on one H100."]}